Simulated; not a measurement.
{"formula": "CdSb2", "space_group": "I4_122", "property": "Seebeck coefficient against doping and temperature", "of": {"carriers": "electrons"}, "method": {"name": "Boltzmann equation at a constant relaxation time, on r²SCAN's bands with spin–orbit coupling and without rVV10", "program": "The DFT code and BoltzTraP2 26.3.1", "known_error": "In our tests on six undoped semimetals at 300 K, it had the wrong sign in four, and missed the measured coefficients by 9 to 177 μV/K. In later tests with the DFT code on ScAs and WSi₂, whose bands overlap by over 1 eV, it had the right signs, and missed their small coefficients by up to 7 μV/K. In our tests on 18 doped crystals with gaps under 1 eV in r²SCAN, it missed 76 measured coefficients by 24 μV/K in the median, and nine in ten by under 100."}, "notes": ["BoltzTraP2 interpolated the bands from 284 k-points that symmetry leaves distinct, and misses further points near the edges by about 3 meV.", "The undoped values hang on the gap, and the coefficient above all on the assumption that electrons and holes have the same relaxation time.", "Each mass is that of one parabolic band with as many electrons and the same conductivity or Seebeck coefficient. Those are of the electrons alone, and count the undoped crystal's own among them.", "The values without an axis are for grains of all orientations side by side.", "While one sign of carrier conducts, the coefficient depends on how the relaxation time changes with energy, and not on its length. The second set of values has scattering in proportion to the density of states, which in doped crystals missed measurements by more, nearly always falling short, and sometimes had the wrong sign.", "Doping only moves the Fermi level in the static crystal's bands, which is crude at 10²¹ per cm³. Phonon drag and polarons are left out, and whether the crystal can be so doped or so heated isn't calculated."], "caution": "Some of these results are doubtful; see the notes after them.", "structure": {"cell": {"a": 8.652, "c": 5.04}, "sites": [["Cd", "4a", 0, 0, 0], ["Sb", "8f", 0.4569, 0.25, 0.125]], "relaxed_in": "r²SCAN+rVV10", "starting_structure": "a calculated one from the Alexandria database"}, "values": {"net_doping_per_cm3": [1e+18, 1e+19, 1e+20, 1e+21], "seebeck_coefficient_microvolt_per_K": {"300 K": [-234, -102, -38, null], "600 K": [-96, -162, -75, null], "900 K": [-85, -124, -109, null]}, "seebeck_coefficient_with_scattering_by_density_of_states_microvolt_per_K": {"300 K": [-194, -57, -11, null], "600 K": [-154, -107, -23, null], "900 K": [-124, -111, -38, null]}, "seebeck_coefficient_by_axis_microvolt_per_K": {"a": {"300 K": [-229, -101, -39, null], "600 K": [-45, -157, -76, null], "900 K": [-38, -94, -108, null]}, "c": {"300 K": [-239, -102, -38, null], "600 K": [-145, -167, -75, null], "900 K": [-134, -153, -111, null]}}, "conductivity_over_relaxation_time_1e18_per_ohm_m_s": {"300 K": [0.2, 1.8, 16, null], "600 K": [0.92, 1.9, 16, null], "900 K": [3.0, 3.6, 15, null]}, "conductivity_over_relaxation_time_by_axis_1e18_per_ohm_m_s": {"a": {"300 K": [0.14, 1.2, 12, null], "600 K": [0.68, 1.3, 11, null], "900 K": [2.3, 2.6, 11, null]}, "c": {"300 K": [0.33, 3.0, 25, null], "600 K": [1.4, 3.2, 25, null], "900 K": [4.5, 5.6, 24, null]}}, "undoped_seebeck_coefficient_microvolt_per_K": {"300 K": -76, "600 K": -70, "900 K": -80}, "undoped_seebeck_coefficient_with_scattering_by_density_of_states_microvolt_per_K": {"300 K": -188, "600 K": -158, "900 K": -126}, "undoped_seebeck_coefficient_by_axis_microvolt_per_K": {"a": {"300 K": -44, "600 K": -12, "900 K": -30}, "c": {"300 K": -105, "600 K": -128, "900 K": -131}}, "undoped_conductivity_over_relaxation_time_1e18_per_ohm_m_s": {"300 K": 0.067, "600 K": 0.86, "900 K": 3.0}, "undoped_conductivity_over_relaxation_time_by_axis_1e18_per_ohm_m_s": {"a": {"300 K": 0.048, "600 K": 0.65, "900 K": 2.3}, "c": {"300 K": 0.1, "600 K": 1.3, "900 K": 4.4}}, "undoped_carriers_of_each_sign_per_cm3": {"300 K": 2.3e+17, "600 K": 3.7e+18, "900 K": 1.4e+19}, "fermi_level_above_the_conduction_band_bottom_eV": {"300 K": [0.0, 0.1, 0.36, null], "600 K": [0.01, 0.08, 0.34, null], "900 K": [0.06, 0.09, 0.32, null]}, "conductivity_mass_in_electron_masses": {"300 K": [0.15, 0.16, 0.17, null], "600 K": [0.16, 0.16, 0.18, null], "900 K": [0.17, 0.17, 0.19, null]}, "seebeck_mass_in_electron_masses": {"300 K": [0.16, 0.17, 0.28, null], "600 K": [0.19, 0.2, 0.28, null], "900 K": [0.23, 0.24, 0.29, null]}, "highest_power_factor_over_relaxation_time_1e10_W_per_m_K2_s": {"300 K": 2.6, "600 K": 9.1, "900 K": 19}, "doping_at_that_power_factor_per_cm3": {"300 K": 5e+19, "600 K": 7e+19, "900 K": 2e+20}, "seebeck_coefficient_at_that_power_factor_microvolt_per_K": {"300 K": -56, "600 K": -88, "900 K": -79}, "with_a_coefficient_of_at_least_100_microvolt_per_K": {"highest_power_factor_over_relaxation_time_1e10_W_per_m_K2_s": {"300 K": 1.9, "600 K": 9.0, "900 K": 19}, "doping_at_that_power_factor_per_cm3": {"300 K": 1e+19, "600 K": 5e+19, "900 K": 1e+20}, "seebeck_coefficient_at_that_power_factor_microvolt_per_K": {"300 K": -100, "600 K": -101, "900 K": -100}}, "gap_of_these_bands_eV": 0.12}, "ground_state": {"method": "r²SCAN+rVV10", "program": "dft", "energy_above_hull_meV_per_atom": 20, "magnetic_order": "none"}, "notes_on_the_results": {"notes": ["The undoped crystal's own electrons and holes change the coefficient by 10 μV/K or more up to 10¹⁸ per cm³ at 300 K, up to 10¹⁹ at 600 K and up to 10¹⁹ at 900 K, and the second set's often at heavier doping and lower temperature too. Those values hang on the gap, and on giving electrons and holes the same relaxation time. r²SCAN usually makes a gap too narrow. HSE06 gives these bands a gap of 0.34 eV.", "The bands have a gap of 0.12 eV, against a gap of 0.19 eV without spin–orbit coupling. A narrow gap or an overlap can change much with the method, and these results with it.", "Within 0.3 eV of their bottom, the conduction bands have minima at Γ (one valley) and at a point near k = (0.99, 0, 0.32) (2 valleys, 0.16 eV higher). Here k is in the reciprocal axes of the conventional cell. Valleys with a barrier of under 15 meV between them count as one.", "A null Seebeck coefficient at one doping is where the Fermi level would lie over 0.5 eV beyond the gap, which wasn't calculated.", "The highest power factor is sought among the dopings of 10¹⁷ to 10²¹ per cm³ that give the coefficient the carriers' own sign, and leave the Fermi level within 0.5 eV of the gap. At 900 K it is still rising at one of those limits. At 300, 600 and 900 K its coefficient is under 100 μV/K in size, so the carriers' own conduction of heat would leave a poor thermoelectric.", "The remaining notes are on the crystal's structure and ground state.", "In r²SCAN+rVV10, a gap as narrow as this crystal's is often half the real one, or less."]}, "run_times": {"this_property": ["r²SCAN single point, 2 runs (6 atoms): 7 s (45 k-points) and 12 s (180 k-points) on 4 vCPUs (AMD EPYC).", "r²SCAN single point with band energies, 2 runs (6 atoms, 108 k-points): 12 s (bands at 23 k-points) and 24 s (bands at 84 k-points) on 4 vCPUs (AMD EPYC).", "r²SCAN+SOC single point with band energies, 4 runs (6 atoms, 96 k-points): from 13 s (bands at 29 k-points) to 31 s (bands at 144 k-points) on 16 vCPUs (AMD EPYC), summing to 86 s.", "BoltzTraP2, band interpolation and Boltzmann transport (6 atoms, 12 bands, 284 irreducible k-points): 8 s on 4 vCPUs (AMD EPYC).", "BoltzTraP2, band interpolation and search for valleys (6 atoms, 12 bands, 284 irreducible k-points): 7 s on 4 vCPUs (AMD EPYC).", "Together these used 28 vCPU-minutes."]}}